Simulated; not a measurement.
{"material": "amorphous Tm₀.₇La₀.₃O₁.₂₉N₀.₁₄ on GaN", "family": "amorphous insulators on GaN and silicon carbide", "design": {"channel": "GaN", "host": "Tm", "guest": "La", "share": 0.3, "nitrogen": 0.1}, "what": "one periodic stack of amorphous Tm₀.₇La₀.₃O₁.₂₉N₀.₁₄ and GaN(0001), with two interfaces", "formula": "Ga120La13Tm30H18N127O63", "method": "Quenched from the melt with the learned potential PET-MAD, and partly relaxed in r²SCAN (our DFT code) with the channel's inner planes held. The barriers use this stack's line-up, HSE06 edges for the channel, and dielectric-dependent PBE0 edges for the vibrating glass. The channel is two mirrored halves, whose backs are capped with hydrogen and face each other across a gap.", "check_against_measurements": {"summary": "Barriers for holes were compared with 18 photoemission values from three groups, mostly of simple oxides on GaN. A change of insulator within one group's values was 0.63 eV off, against 1.03 eV for predicting no change, but among the metal oxides alone it was hardly better than predicting no change. Barriers for electrons failed the same check (1.6 eV off, no better than no change), and oxynitrides, the interface's own dipole and the other properties are unchecked.", "properties": {"barrier for holes": {"bar": "missed, with an error in a change of 0.63 eV, where 0.5 was allowed and predicting no change gives 1.03", "least_change_taken_as_resolved": "0.65 eV"}}, "failed": {"barrier for electrons": "an error in a change of 1.63 eV, against a bar of 0.50 and 1.60 for predicting no change"}}, "known_limit": "Against 12 measured cases on GaN and SiC, ten of this method's conduction edges were within about 0.8 eV, as often high as low. MgO's was about 3 eV too low, and that of an oxide of Al and Ti 1.5 eV too high. So a change in the barrier for electrons between insulators was no better than predicting none. Where our DFT code holds a lanthanide's 4f shell in the core, it uses pslibrary's PAW files with an added f projector. That projector was set by agreement with VASP, so a repeat in VASP isn't wholly independent.", "caveats": ["The learned potential treated Tm as Lu. DFT has Tm with its 4f shell in the core, so the edges leave out any 4f levels.", "By our own rule, a cell is partly crystallised if its cations' strongest Bragg peak is over half a perfect crystal's. Glassy ones have 0.15 to 0.4 of it, and some lie between.", "The hybrid's gaps of these glasses can miss those of real films by about 2 eV either way. Silica's is 9.9 eV against a measured 8.9 (Afanas'ev and Stesmans, 2000), and MgO's barriers on GaN are 2.3 eV for holes and 0.1 for electrons, against a measured 1.2 and 2.8 (Supardan and colleagues, 2019)."], "quench_ps": 13.8, "partly_crystallised": false, "strongest_bragg_peak_of_the_cations": 0.327, "barriers_ev": {"electrons": 2.075, "holes": -1.046}, "r2scan_gap_at_one_k_point_ev": 0.771, "largest_force_left_ev_angstrom": 0.115, "structure_from_learned_potential": {"lattice_angstrom": [[9.567, 5.524, 0.0], [-9.567, 5.524, 0.0], [0.0, 0.0, 47.876]], "sites_fractional": [["Ga", 0.0039, 0.5047, 0.5873], ["Ga", 0.164, 0.8371, 0.5889], ["Ga", 0.9997, 0.0094, 0.587], ["Ga", 0.1678, 0.335, 0.5786], ["Ga", 0.3275, 0.6669, 0.5868], ["Ga", 0.3378, 0.1727, 0.5851], ["Ga", 0.5062, 0.5077, 0.5869], ["Ga", 0.6765, 0.8407, 0.5864], ["Ga", 0.4956, 0.9917, 0.5852], ["Ga", 0.6607, 0.3298, 0.587], ["Ga", 0.8349, 0.6672, 0.575], ["Ga", 0.828, 0.1699, 0.5867], ["N", 0.164, 0.6726, 0.573], ["N", 0.3302, 0.9999, 0.5734], ["N", 0.1685, 0.1683, 0.5716], ["N", 0.3352, 0.5031, 0.5727], ["N", 0.5021, 0.8269, 0.5727], ["N", 0.5024, 0.3393, 0.572], ["N", 0.6707, 0.6741, 0.5708], ["N", 0.8357, 0.0086, 0.5724], ["N", 0.6611, 0.1648, 0.5725], ["N", 0.8321, 0.4964, 0.5729], ["N", 0.0008, 0.8406, 0.573], ["N", 0.9993, 0.3359, 0.5731], ["Ga", 0.1666, 0.668, 0.5323], ["Ga", 0.3331, 0.9996, 0.5322], ["Ga", 0.1672, 0.1655, 0.5307], ["Ga", 0.3355, 0.5024, 0.5313], ["Ga", 0.5005, 0.8324, 0.5319], ["Ga", 0.5006, 0.3342, 0.5318], ["Ga", 0.6642, 0.6677, 0.5302], ["Ga", 0.8334, 0.0009, 0.5318], ["Ga", 0.6655, 0.1659, 0.5319], ["Ga", 0.8328, 0.496, 0.5309], ["Ga", 0.0039, 0.8376, 0.531], ["Ga", 0.998, 0.3331, 0.5313], ["N", 0.0, 0.5, 0.5184], ["N", 0.1667, 0.8333, 0.5184], ["N", 0.0, 0.0, 0.5184], ["N", 0.1667, 0.3333, 0.5184], ["N", 0.3333, 0.6667, 0.5184], ["N", 0.3333, 0.1667, 0.5184], ["N", 0.5, 0.5, 0.5184], ["N", 0.6667, 0.8333, 0.5184], ["N", 0.5, 0.0, 0.5184], ["N", 0.6667, 0.3333, 0.5184], ["N", 0.8333, 0.6667, 0.5184], ["N", 0.8333, 0.1667, 0.5184], ["Ga", 0.0, 0.5, 0.4775], ["Ga", 0.1667, 0.8333, 0.4775], ["Ga", 0.0, 0.0, 0.4775], ["Ga", 0.1667, 0.3333, 0.4775], ["Ga", 0.3333, 0.6667, 0.4775], ["Ga", 0.3333, 0.1667, 0.4775], ["Ga", 0.5, 0.5, 0.4775], ["Ga", 0.6667, 0.8333, 0.4775], ["Ga", 0.5, 0.0, 0.4775], ["Ga", 0.6667, 0.3333, 0.4775], ["Ga", 0.8333, 0.6667, 0.4775], ["Ga", 0.8333, 0.1667, 0.4775], ["N", 0.1667, 0.6667, 0.4642], ["N", 0.3333, 1.0, 0.4642], ["N", 0.1667, 0.1667, 0.4642], ["N", 0.3333, 0.5, 0.4642], ["N", 0.5, 0.8333, 0.4642], ["N", 0.5, 0.3333, 0.4642], ["N", 0.6667, 0.6667, 0.4642], ["N", 0.8333, 1.0, 0.4642], ["N", 0.6667, 0.1667, 0.4642], ["N", 0.8333, 0.5, 0.4642], ["N", 0.0, 0.8333, 0.4642], ["N", 1.0, 0.3333, 0.4642], ["Ga", 0.1667, 0.6667, 0.4233], ["Ga", 0.3333, 1.0, 0.4233], ["Ga", 0.1667, 0.1667, 0.4233], ["Ga", 0.3333, 0.5, 0.4233], ["Ga", 0.5, 0.8333, 0.4233], ["Ga", 0.5, 0.3333, 0.4233], ["Ga", 0.6667, 0.6667, 0.4233], ["Ga", 0.8333, 1.0, 0.4233], ["Ga", 0.6667, 0.1667, 0.4233], ["Ga", 0.8333, 0.5, 0.4233], ["Ga", 0.0, 0.8333, 0.4233], ["Ga", 1.0, 0.3333, 0.4233], ["N", 0.0, 0.5, 0.4099], ["N", 0.1667, 0.8333, 0.4099], ["N", 0.0, 0.0, 0.4099], ["N", 0.1667, 0.3333, 0.4099], ["N", 0.3333, 0.6667, 0.4099], ["N", 0.3333, 0.1667, 0.4099], ["N", 0.5, 0.5, 0.4099], ["N", 0.6667, 0.8333, 0.4099], ["N", 0.5, 0.0, 0.4099], ["N", 0.6667, 0.3333, 0.4099], ["N", 0.8333, 0.6667, 0.4099], ["N", 0.8333, 0.1667, 0.4099], ["Ga", 0.0, 0.5, 0.3691], ["Ga", 0.1667, 0.8333, 0.3691], ["Ga", 0.0, 0.0, 0.3691], ["Ga", 0.1667, 0.3333, 0.3691], ["Ga", 0.3333, 0.6667, 0.3691], ["Ga", 0.3333, 0.1667, 0.3691], ["Ga", 0.5, 0.5, 0.3691], ["Ga", 0.6667, 0.8333, 0.3691], ["Ga", 0.5, 0.0, 0.3691], ["Ga", 0.6667, 0.3333, 0.3691], ["Ga", 0.8333, 0.6667, 0.3691], ["Ga", 0.8333, 0.1667, 0.3691], ["N", 0.1667, 0.6667, 0.3557], ["N", 0.3333, 1.0, 0.3557], ["N", 0.1667, 0.1667, 0.3557], ["N", 0.3333, 0.5, 0.3557], ["N", 0.5, 0.8333, 0.3557], ["N", 0.5, 0.3333, 0.3557], ["N", 0.6667, 0.6667, 0.3557], ["N", 0.8333, 1.0, 0.3557], ["N", 0.6667, 0.1667, 0.3557], ["N", 0.8333, 0.5, 0.3557], ["N", 0.0, 0.8333, 0.3557], ["N", 1.0, 0.3333, 0.3557], ["H", 0.3333, 1.0, 0.3344], ["H", 0.1667, 0.1667, 0.3344], ["H", 0.3333, 0.5, 0.3344], ["H", 0.5, 0.8333, 0.3344], ["H", 0.6667, 0.6667, 0.3344], ["H", 0.6667, 0.1667, 0.3344], ["H", 0.8333, 0.5, 0.3344], ["H", 0.0, 0.8333, 0.3344], ["H", 1.0, 0.3333, 0.3344], ["Ga", 0.9924, 0.4942, 0.9977], ["Ga", 0.1633, 0.8327, 0.009], ["Ga", 0.0032, 0.0069, 0.0007], ["Ga", 0.1634, 0.3359, 0.0093], ["Ga", 0.3397, 0.6694, 0.9977], ["Ga", 0.3337, 0.1656, 0.0005], ["Ga", 0.49, 0.4889, 0.0002], ["Ga", 0.6655, 0.825, 0.001], ["Ga", 0.4926, 0.9982, 0.9997], ["Ga", 0.6683, 0.3328, 0.9967], ["Ga", 0.8276, 0.6633, 0.0011], ["Ga", 0.8203, 0.1493, 0.9952], ["N", 0.1657, 0.6638, 0.0114], ["N", 0.3299, 0.9993, 0.0151], ["N", 0.1701, 0.1709, 0.0148], ["N", 0.3305, 0.504, 0.0148], ["N", 0.5003, 0.8343, 0.013], ["N", 0.502, 0.3292, 0.0131], ["N", 0.658, 0.6558, 0.0142], ["N", 0.8317, 0.9945, 0.0136], ["N", 0.663, 0.1648, 0.0118], ["N", 0.8315, 0.4974, 0.013], ["N", 0.9967, 0.8349, 0.0139], ["N", 0.9893, 0.3254, 0.0118], ["Ga", 0.1669, 0.6635, 0.0544], ["Ga", 0.3358, 0.0022, 0.0558], ["Ga", 0.1674, 0.1652, 0.0557], ["Ga", 0.3359, 0.503, 0.0555], ["Ga", 0.5005, 0.834, 0.0539], ["Ga", 0.5019, 0.3334, 0.0538], ["Ga", 0.6654, 0.6654, 0.0546], ["Ga", 0.8326, 0.0, 0.054], ["Ga", 0.6667, 0.1673, 0.053], ["Ga", 0.832, 0.4987, 0.0537], ["Ga", 0.9972, 0.8334, 0.0554], ["Ga", 0.995, 0.3316, 0.0543], ["N", 0.0, 0.5, 0.0676], ["N", 0.1667, 0.8333, 0.0676], ["N", 0.0, 0.0, 0.0676], ["N", 0.1667, 0.3333, 0.0676], ["N", 0.3333, 0.6667, 0.0676], ["N", 0.3333, 0.1667, 0.0676], ["N", 0.5, 0.5, 0.0676], ["N", 0.6667, 0.8333, 0.0676], ["N", 0.5, 0.0, 0.0676], ["N", 0.6667, 0.3333, 0.0676], ["N", 0.8333, 0.6667, 0.0676], ["N", 0.8333, 0.1667, 0.0676], ["Ga", 0.0, 0.5, 0.1085], ["Ga", 0.1667, 0.8333, 0.1085], ["Ga", 0.0, 0.0, 0.1085], ["Ga", 0.1667, 0.3333, 0.1085], ["Ga", 0.3333, 0.6667, 0.1085], ["Ga", 0.3333, 0.1667, 0.1085], ["Ga", 0.5, 0.5, 0.1085], ["Ga", 0.6667, 0.8333, 0.1085], ["Ga", 0.5, 0.0, 0.1085], ["Ga", 0.6667, 0.3333, 0.1085], ["Ga", 0.8333, 0.6667, 0.1085], ["Ga", 0.8333, 0.1667, 0.1085], ["N", 0.1667, 0.6667, 0.1219], ["N", 0.3333, 1.0, 0.1219], ["N", 0.1667, 0.1667, 0.1219], ["N", 0.3333, 0.5, 0.1219], ["N", 0.5, 0.8333, 0.1219], ["N", 0.5, 0.3333, 0.1219], ["N", 0.6667, 0.6667, 0.1219], ["N", 0.8333, 1.0, 0.1219], ["N", 0.6667, 0.1667, 0.1219], ["N", 0.8333, 0.5, 0.1219], ["N", 0.0, 0.8333, 0.1219], ["N", 1.0, 0.3333, 0.1219], ["Ga", 0.1667, 0.6667, 0.1627], ["Ga", 0.3333, 1.0, 0.1627], ["Ga", 0.1667, 0.1667, 0.1627], ["Ga", 0.3333, 0.5, 0.1627], ["Ga", 0.5, 0.8333, 0.1627], ["Ga", 0.5, 0.3333, 0.1627], ["Ga", 0.6667, 0.6667, 0.1627], ["Ga", 0.8333, 1.0, 0.1627], ["Ga", 0.6667, 0.1667, 0.1627], ["Ga", 0.8333, 0.5, 0.1627], ["Ga", 0.0, 0.8333, 0.1627], ["Ga", 1.0, 0.3333, 0.1627], ["N", 0.0, 0.5, 0.1761], ["N", 0.1667, 0.8333, 0.1761], ["N", 0.0, 0.0, 0.1761], ["N", 0.1667, 0.3333, 0.1761], ["N", 0.3333, 0.6667, 0.1761], ["N", 0.3333, 0.1667, 0.1761], ["N", 0.5, 0.5, 0.1761], ["N", 0.6667, 0.8333, 0.1761], ["N", 0.5, 0.0, 0.1761], ["N", 0.6667, 0.3333, 0.1761], ["N", 0.8333, 0.6667, 0.1761], ["N", 0.8333, 0.1667, 0.1761], ["Ga", 0.0, 0.5, 0.217], ["Ga", 0.1667, 0.8333, 0.217], ["Ga", 0.0, 0.0, 0.217], ["Ga", 0.1667, 0.3333, 0.217], ["Ga", 0.3333, 0.6667, 0.217], ["Ga", 0.3333, 0.1667, 0.217], ["Ga", 0.5, 0.5, 0.217], ["Ga", 0.6667, 0.8333, 0.217], ["Ga", 0.5, 0.0, 0.217], ["Ga", 0.6667, 0.3333, 0.217], ["Ga", 0.8333, 0.6667, 0.217], ["Ga", 0.8333, 0.1667, 0.217], ["N", 0.1667, 0.6667, 0.2304], ["N", 0.3333, 1.0, 0.2304], ["N", 0.1667, 0.1667, 0.2304], ["N", 0.3333, 0.5, 0.2304], ["N", 0.5, 0.8333, 0.2304], ["N", 0.5, 0.3333, 0.2304], ["N", 0.6667, 0.6667, 0.2304], ["N", 0.8333, 1.0, 0.2304], ["N", 0.6667, 0.1667, 0.2304], ["N", 0.8333, 0.5, 0.2304], ["N", 0.0, 0.8333, 0.2304], ["N", 1.0, 0.3333, 0.2304], ["H", 0.3333, 1.0, 0.2517], ["H", 0.1667, 0.1667, 0.2517], ["H", 0.3333, 0.5, 0.2517], ["H", 0.5, 0.8333, 0.2517], ["H", 0.6667, 0.6667, 0.2517], ["H", 0.6667, 0.1667, 0.2517], ["H", 0.8333, 0.5, 0.2517], ["H", 0.0, 0.8333, 0.2517], ["H", 1.0, 0.3333, 0.2517], ["O", 0.6078, 0.5765, 0.6773], ["N", 0.9355, 0.2524, 0.681], ["O", 0.6238, 0.2927, 0.6786], ["O", 0.4761, 0.9422, 0.6221], ["O", 0.4202, 0.4411, 0.9647], ["N", 0.1845, 0.3127, 0.8579], ["Tm", 0.4894, 0.3624, 0.648], ["Tm", 0.5935, 0.9312, 0.9431], ["O", 0.8239, 0.4018, 0.7249], ["Tm", 0.8614, 0.0641, 0.653], ["O", 0.3416, 0.6668, 0.6852], ["N", 0.7839, 0.1052, 0.9574], ["La", 0.2129, 0.2603, 0.9405], ["O", 0.779, 0.1444, 0.7567], ["N", 0.6313, 0.5422, 0.9081], ["N", 0.7604, 0.5707, 0.783], ["O", 0.4664, 0.2216, 0.779], ["Tm", 0.2433, 0.0121, 0.7814], ["O", 0.1369, 0.7822, 0.7053], ["Tm", 0.6212, 0.8381, 0.8181], ["Tm", 0.844, 0.3611, 0.6517], ["O", 0.3916, 0.938, 0.7756], ["O", 0.1695, 0.8952, 0.8191], ["La", 0.9284, 0.0881, 0.7781], ["Tm", 0.3452, 0.293, 0.7549], ["Tm", 0.4168, 0.5184, 0.7029], ["O", 0.9909, 0.5004, 0.9596], ["Tm", 0.663, 0.6606, 0.7582], ["O", 0.7226, 0.8576, 0.6253], ["O", 0.4717, 0.3835, 0.8387], ["La", 0.9207, 0.7583, 0.8099], ["O", 0.4474, 0.9777, 0.9617], ["O", 0.3179, 0.2936, 0.6795], ["Tm", 0.311, 0.5536, 0.7664], ["O", 0.1194, 0.5718, 0.8509], ["O", 0.8869, 0.9355, 0.8879], ["N", 0.8206, 0.0554, 0.828], ["O", 0.7597, 0.837, 0.7851], ["O", 0.0512, 0.8508, 0.7645], ["Tm", 0.2783, 0.3479, 0.8176], ["Tm", 0.1794, 0.0361, 0.6489], ["La", 0.3526, 0.8249, 0.7245], ["O", 0.8231, 0.698, 0.7258], ["O", 0.3532, 0.6781, 0.9591], ["O", 0.0269, 0.0132, 0.68], ["Tm", 0.5034, 0.6074, 0.9354], ["O", 0.834, 0.6823, 0.9635], ["La", 0.4816, 0.1707, 0.9317], ["O", 0.9844, 0.5122, 0.9051], ["O", 0.4432, 0.4649, 0.7828], ["O", 0.0315, 0.2474, 0.9105], ["O", 0.6484, 0.3128, 0.6257], ["O", 0.3225, 0.493, 0.9079], ["La", 0.4986, 0.7584, 0.6476], ["Tm", 0.4305, 0.1817, 0.7052], ["O", 0.6532, 0.7925, 0.9631], ["Tm", 0.7287, 0.7216, 0.8786], ["Tm", 0.7256, 0.4989, 0.7034], ["O", 0.8679, 0.6736, 0.8557], ["La", 0.1412, 0.6789, 0.6592], ["O", 0.2962, 0.652, 0.6245], ["Tm", 0.4134, 0.3985, 0.88], ["O", 0.3214, 0.1469, 0.9629], ["O", 0.5699, 0.7213, 0.8548], ["O", 0.1409, 0.4143, 0.7975], ["O", 0.9975, 0.5041, 0.6252], ["La", 0.8459, 0.2654, 0.9225], ["O", 0.5168, 0.4021, 0.7248], ["Tm", 0.136, 0.4433, 0.884], ["O", 0.0151, 0.0438, 0.6244], ["Tm", 0.5845, 0.1229, 0.7713], ["O", 0.209, 0.6635, 0.7554], ["O", 0.9864, 0.0708, 0.7332], ["O", 0.13, 0.8404, 0.6274], ["Tm", 0.5508, 0.0972, 0.6512], ["O", 0.0158, 0.5975, 0.8014], ["La", 0.7758, 0.6836, 0.6428], ["O", 0.7136, 0.276, 0.8124], ["O", 0.0343, 0.0461, 0.9634], ["O", 0.513, 0.9371, 0.84], ["O", 0.8721, 0.5661, 0.6673], ["O", 0.8909, 0.2781, 0.8663], ["Tm", 0.972, 0.1289, 0.8652], ["O", 0.2426, 0.3857, 0.7314], ["Tm", 0.481, 0.8391, 0.8805], ["Tm", 0.8083, 0.5442, 0.9323], ["O", 0.6799, 0.3441, 0.957], ["O", 0.1897, 0.1757, 0.7892], ["O", 0.2682, 0.7589, 0.8949], ["O", 0.2574, 0.0886, 0.7334], ["O", 0.4825, 0.6645, 0.7363], ["Tm", 0.9821, 0.4176, 0.8221], ["O", 0.8125, 0.1822, 0.6248], ["O", 0.3406, 0.227, 0.9069], ["O", 0.5404, 0.094, 0.7267], ["O", 0.3411, 0.1915, 0.6231], ["N", 0.5522, 0.5477, 0.6242], ["Tm", 0.0318, 0.9035, 0.7213], ["O", 0.3581, 0.0359, 0.6717], ["O", 0.4324, 0.7073, 0.7971], ["O", 0.989, 0.7493, 0.9166], ["O", 0.5986, 0.7984, 0.9103], ["La", 0.2639, 0.7542, 0.8115], ["Tm", 0.6997, 0.1408, 0.8447], ["Tm", 0.0971, 0.2188, 0.7017], ["O", 0.5946, 0.0488, 0.9035], ["La", 0.8778, 0.8853, 0.9354], ["O", 0.6505, 0.003, 0.673], ["Tm", 0.7652, 0.1937, 0.714], ["La", 0.9657, 0.5968, 0.7533], ["Tm", 0.0416, 0.6846, 0.8773], ["Tm", 0.6013, 0.3963, 0.805], ["La", 0.171, 0.7017, 0.939]]}, "structure_after_r2scan": {"lattice_angstrom": [[9.567, 5.524, 0.0], [-9.567, 5.524, 0.0], [0.0, 0.0, 47.876]], "sites_fractional": [["Ga", 0.0046, 0.5036, 0.5879], ["Ga", 0.1639, 0.8356, 0.5893], ["Ga", 0.9998, 0.0083, 0.5872], ["Ga", 0.1675, 0.333, 0.5799], ["Ga", 0.3278, 0.6652, 0.5871], ["Ga", 0.3372, 0.1705, 0.5848], ["Ga", 0.5065, 0.5054, 0.5876], ["Ga", 0.6768, 0.838, 0.5866], ["Ga", 0.495, 0.9881, 0.5851], ["Ga", 0.6602, 0.3272, 0.5874], ["Ga", 0.8342, 0.666, 0.5761], ["Ga", 0.8267, 0.1669, 0.5874], ["N", 0.1642, 0.6714, 0.5731], ["N", 0.3301, 0.9977, 0.5731], ["N", 0.1683, 0.1673, 0.5714], ["N", 0.3346, 0.5007, 0.5728], ["N", 0.5023, 0.8241, 0.5723], ["N", 0.5028, 0.3374, 0.5719], ["N", 0.6704, 0.6719, 0.5706], ["N", 0.8355, 0.0071, 0.5724], ["N", 0.6607, 0.1627, 0.5725], ["N", 0.8324, 0.4956, 0.5731], ["N", 0.0005, 0.8389, 0.573], ["N", 0.9987, 0.3338, 0.5734], ["Ga", 0.1667, 0.6681, 0.5326], ["Ga", 0.3329, 0.9993, 0.5325], ["Ga", 0.1671, 0.1658, 0.531], ["Ga", 0.3352, 0.5019, 0.5318], ["Ga", 0.5005, 0.8318, 0.5321], ["Ga", 0.5008, 0.3342, 0.532], ["Ga", 0.6645, 0.6677, 0.5306], ["Ga", 0.8333, 0.001, 0.5322], ["Ga", 0.6655, 0.1657, 0.5322], ["Ga", 0.8328, 0.4961, 0.5315], ["Ga", 0.0036, 0.8372, 0.5315], ["Ga", 0.9982, 0.3329, 0.5319], ["N", 0.0, 0.5, 0.5184], ["N", 0.1667, 0.8333, 0.5184], ["N", 0.0, 0.0, 0.5184], ["N", 0.1667, 0.3333, 0.5184], ["N", 0.3333, 0.6667, 0.5184], ["N", 0.3333, 0.1667, 0.5184], ["N", 0.5, 0.5, 0.5184], ["N", 0.6667, 0.8333, 0.5184], ["N", 0.5, 0.0, 0.5184], ["N", 0.6667, 0.3333, 0.5184], ["N", 0.8333, 0.6667, 0.5184], ["N", 0.8333, 0.1667, 0.5184], ["Ga", 0.0, 0.5, 0.4775], ["Ga", 0.1667, 0.8333, 0.4775], ["Ga", 0.0, 0.0, 0.4775], ["Ga", 0.1667, 0.3333, 0.4775], ["Ga", 0.3333, 0.6667, 0.4775], ["Ga", 0.3333, 0.1667, 0.4775], ["Ga", 0.5, 0.5, 0.4775], ["Ga", 0.6667, 0.8333, 0.4775], ["Ga", 0.5, 0.0, 0.4775], ["Ga", 0.6667, 0.3333, 0.4775], ["Ga", 0.8333, 0.6667, 0.4775], ["Ga", 0.8333, 0.1667, 0.4775], ["N", 0.1667, 0.6667, 0.4642], ["N", 0.3333, 1.0, 0.4642], ["N", 0.1667, 0.1667, 0.4642], ["N", 0.3333, 0.5, 0.4642], ["N", 0.5, 0.8333, 0.4642], ["N", 0.5, 0.3333, 0.4642], ["N", 0.6667, 0.6667, 0.4642], ["N", 0.8333, 1.0, 0.4642], ["N", 0.6667, 0.1667, 0.4642], ["N", 0.8333, 0.5, 0.4642], ["N", 0.0, 0.8333, 0.4642], ["N", 1.0, 0.3333, 0.4642], ["Ga", 0.1667, 0.6667, 0.4233], ["Ga", 0.3333, 1.0, 0.4233], ["Ga", 0.1667, 0.1667, 0.4233], ["Ga", 0.3333, 0.5, 0.4233], ["Ga", 0.5, 0.8333, 0.4233], ["Ga", 0.5, 0.3333, 0.4233], ["Ga", 0.6667, 0.6667, 0.4233], ["Ga", 0.8333, 1.0, 0.4233], ["Ga", 0.6667, 0.1667, 0.4233], ["Ga", 0.8333, 0.5, 0.4233], ["Ga", 0.0, 0.8333, 0.4233], ["Ga", 1.0, 0.3333, 0.4233], ["N", 0.0, 0.5, 0.4099], ["N", 0.1667, 0.8333, 0.4099], ["N", 0.0, 0.0, 0.4099], ["N", 0.1667, 0.3333, 0.4099], ["N", 0.3333, 0.6667, 0.4099], ["N", 0.3333, 0.1667, 0.4099], ["N", 0.5, 0.5, 0.4099], ["N", 0.6667, 0.8333, 0.4099], ["N", 0.5, 0.0, 0.4099], ["N", 0.6667, 0.3333, 0.4099], ["N", 0.8333, 0.6667, 0.4099], ["N", 0.8333, 0.1667, 0.4099], ["Ga", 0.0, 0.5, 0.3691], ["Ga", 0.1667, 0.8333, 0.3691], ["Ga", 0.0, 0.0, 0.3691], ["Ga", 0.1667, 0.3333, 0.3691], ["Ga", 0.3333, 0.6667, 0.3691], ["Ga", 0.3333, 0.1667, 0.3691], ["Ga", 0.5, 0.5, 0.3691], ["Ga", 0.6667, 0.8333, 0.3691], ["Ga", 0.5, 0.0, 0.3691], ["Ga", 0.6667, 0.3333, 0.3691], ["Ga", 0.8333, 0.6667, 0.3691], ["Ga", 0.8333, 0.1667, 0.3691], ["N", 0.1667, 0.6667, 0.3557], ["N", 0.3333, 1.0, 0.3557], ["N", 0.1667, 0.1667, 0.3557], ["N", 0.3333, 0.5, 0.3557], ["N", 0.5, 0.8333, 0.3557], ["N", 0.5, 0.3333, 0.3557], ["N", 0.6667, 0.6667, 0.3557], ["N", 0.8333, 1.0, 0.3557], ["N", 0.6667, 0.1667, 0.3557], ["N", 0.8333, 0.5, 0.3557], ["N", 0.0, 0.8333, 0.3557], ["N", 1.0, 0.3333, 0.3557], ["H", 0.3333, 1.0, 0.3344], ["H", 0.1667, 0.1667, 0.3344], ["H", 0.3333, 0.5, 0.3344], ["H", 0.5, 0.8333, 0.3344], ["H", 0.6667, 0.6667, 0.3344], ["H", 0.6667, 0.1667, 0.3344], ["H", 0.8333, 0.5, 0.3344], ["H", 0.0, 0.8333, 0.3344], ["H", 1.0, 0.3333, 0.3344], ["Ga", 0.9957, 0.4982, 0.9979], ["Ga", 0.1659, 0.8354, 0.0084], ["Ga", 0.0059, 0.0103, 0.0006], ["Ga", 0.1664, 0.3372, 0.0084], ["Ga", 0.3432, 0.6711, 0.9979], ["Ga", 0.3367, 0.1681, 0.0001], ["Ga", 0.4918, 0.49, 0.0005], ["Ga", 0.6687, 0.8275, 0.0009], ["Ga", 0.4942, 0.999, 0.9993], ["Ga", 0.6714, 0.3354, 0.9969], ["Ga", 0.8299, 0.6654, 0.0009], ["Ga", 0.8214, 0.1523, 0.9947], ["N", 0.1693, 0.6669, 0.012], ["N", 0.3324, 0.0013, 0.0151], ["N", 0.1733, 0.1729, 0.015], ["N", 0.3325, 0.5053, 0.015], ["N", 0.5034, 0.8365, 0.0133], ["N", 0.5044, 0.3309, 0.0134], ["N", 0.6601, 0.6575, 0.0143], ["N", 0.8343, 0.9977, 0.0136], ["N", 0.6638, 0.1661, 0.012], ["N", 0.8341, 0.5, 0.0133], ["N", 0.9993, 0.8376, 0.014], ["N", 0.9929, 0.3284, 0.0117], ["Ga", 0.1673, 0.6641, 0.0541], ["Ga", 0.336, 0.0024, 0.0554], ["Ga", 0.1678, 0.1658, 0.0554], ["Ga", 0.3357, 0.5029, 0.0553], ["Ga", 0.5008, 0.8344, 0.0537], ["Ga", 0.502, 0.3334, 0.0537], ["Ga", 0.6655, 0.6655, 0.0543], ["Ga", 0.8327, 0.0004, 0.0537], ["Ga", 0.6665, 0.1673, 0.0527], ["Ga", 0.8321, 0.4989, 0.0536], ["Ga", 0.9975, 0.8337, 0.055], ["Ga", 0.9954, 0.3316, 0.0538], ["N", 0.0, 0.5, 0.0676], ["N", 0.1667, 0.8333, 0.0676], ["N", 0.0, 0.0, 0.0676], ["N", 0.1667, 0.3333, 0.0676], ["N", 0.3333, 0.6667, 0.0676], ["N", 0.3333, 0.1667, 0.0676], ["N", 0.5, 0.5, 0.0676], ["N", 0.6667, 0.8333, 0.0676], ["N", 0.5, 0.0, 0.0676], ["N", 0.6667, 0.3333, 0.0676], ["N", 0.8333, 0.6667, 0.0676], ["N", 0.8333, 0.1667, 0.0676], ["Ga", 0.0, 0.5, 0.1085], ["Ga", 0.1667, 0.8333, 0.1085], ["Ga", 0.0, 0.0, 0.1085], ["Ga", 0.1667, 0.3333, 0.1085], ["Ga", 0.3333, 0.6667, 0.1085], ["Ga", 0.3333, 0.1667, 0.1085], ["Ga", 0.5, 0.5, 0.1085], ["Ga", 0.6667, 0.8333, 0.1085], ["Ga", 0.5, 0.0, 0.1085], ["Ga", 0.6667, 0.3333, 0.1085], ["Ga", 0.8333, 0.6667, 0.1085], ["Ga", 0.8333, 0.1667, 0.1085], ["N", 0.1667, 0.6667, 0.1219], ["N", 0.3333, 1.0, 0.1219], ["N", 0.1667, 0.1667, 0.1219], ["N", 0.3333, 0.5, 0.1219], ["N", 0.5, 0.8333, 0.1219], ["N", 0.5, 0.3333, 0.1219], ["N", 0.6667, 0.6667, 0.1219], ["N", 0.8333, 1.0, 0.1219], ["N", 0.6667, 0.1667, 0.1219], ["N", 0.8333, 0.5, 0.1219], ["N", 0.0, 0.8333, 0.1219], ["N", 1.0, 0.3333, 0.1219], ["Ga", 0.1667, 0.6667, 0.1627], ["Ga", 0.3333, 1.0, 0.1627], ["Ga", 0.1667, 0.1667, 0.1627], ["Ga", 0.3333, 0.5, 0.1627], ["Ga", 0.5, 0.8333, 0.1627], ["Ga", 0.5, 0.3333, 0.1627], ["Ga", 0.6667, 0.6667, 0.1627], ["Ga", 0.8333, 1.0, 0.1627], ["Ga", 0.6667, 0.1667, 0.1627], ["Ga", 0.8333, 0.5, 0.1627], ["Ga", 0.0, 0.8333, 0.1627], ["Ga", 1.0, 0.3333, 0.1627], ["N", 0.0, 0.5, 0.1761], ["N", 0.1667, 0.8333, 0.1761], ["N", 0.0, 0.0, 0.1761], ["N", 0.1667, 0.3333, 0.1761], ["N", 0.3333, 0.6667, 0.1761], ["N", 0.3333, 0.1667, 0.1761], ["N", 0.5, 0.5, 0.1761], ["N", 0.6667, 0.8333, 0.1761], ["N", 0.5, 0.0, 0.1761], ["N", 0.6667, 0.3333, 0.1761], ["N", 0.8333, 0.6667, 0.1761], ["N", 0.8333, 0.1667, 0.1761], ["Ga", 0.0, 0.5, 0.217], ["Ga", 0.1667, 0.8333, 0.217], ["Ga", 0.0, 0.0, 0.217], ["Ga", 0.1667, 0.3333, 0.217], ["Ga", 0.3333, 0.6667, 0.217], ["Ga", 0.3333, 0.1667, 0.217], ["Ga", 0.5, 0.5, 0.217], ["Ga", 0.6667, 0.8333, 0.217], ["Ga", 0.5, 0.0, 0.217], ["Ga", 0.6667, 0.3333, 0.217], ["Ga", 0.8333, 0.6667, 0.217], ["Ga", 0.8333, 0.1667, 0.217], ["N", 0.1667, 0.6667, 0.2304], ["N", 0.3333, 1.0, 0.2304], ["N", 0.1667, 0.1667, 0.2304], ["N", 0.3333, 0.5, 0.2304], ["N", 0.5, 0.8333, 0.2304], ["N", 0.5, 0.3333, 0.2304], ["N", 0.6667, 0.6667, 0.2304], ["N", 0.8333, 1.0, 0.2304], ["N", 0.6667, 0.1667, 0.2304], ["N", 0.8333, 0.5, 0.2304], ["N", 0.0, 0.8333, 0.2304], ["N", 1.0, 0.3333, 0.2304], ["H", 0.3333, 1.0, 0.2517], ["H", 0.1667, 0.1667, 0.2517], ["H", 0.3333, 0.5, 0.2517], ["H", 0.5, 0.8333, 0.2517], ["H", 0.6667, 0.6667, 0.2517], ["H", 0.6667, 0.1667, 0.2517], ["H", 0.8333, 0.5, 0.2517], ["H", 0.0, 0.8333, 0.2517], ["H", 1.0, 0.3333, 0.2517], ["O", 0.6019, 0.5615, 0.6777], ["N", 0.9319, 0.2391, 0.6808], ["O", 0.6308, 0.2754, 0.6796], ["O", 0.4745, 0.9322, 0.6211], ["O", 0.4199, 0.4397, 0.9654], ["N", 0.1937, 0.3151, 0.8593], ["Tm", 0.4904, 0.3534, 0.6482], ["Tm", 0.5962, 0.9305, 0.9424], ["O", 0.8168, 0.3855, 0.7262], ["Tm", 0.8593, 0.0518, 0.6531], ["O", 0.3394, 0.6558, 0.685], ["N", 0.782, 0.1116, 0.9572], ["La", 0.223, 0.261, 0.9386], ["O", 0.7812, 0.1319, 0.7566], ["N", 0.6441, 0.543, 0.9088], ["N", 0.7587, 0.5591, 0.7821], ["O", 0.4639, 0.2029, 0.7784], ["Tm", 0.2448, 0.9951, 0.7829], ["O", 0.1382, 0.7696, 0.7051], ["Tm", 0.6195, 0.8243, 0.8181], ["Tm", 0.8462, 0.3553, 0.6526], ["O", 0.3946, 0.922, 0.7765], ["O", 0.1695, 0.8766, 0.821], ["La", 0.9308, 0.0785, 0.7792], ["Tm", 0.3375, 0.2707, 0.7544], ["Tm", 0.4093, 0.5046, 0.7028], ["O", 0.998, 0.5111, 0.9602], ["Tm", 0.6628, 0.6535, 0.7582], ["O", 0.7253, 0.8509, 0.6244], ["O", 0.4732, 0.369, 0.8385], ["La", 0.9206, 0.7444, 0.8096], ["O", 0.4444, 0.971, 0.9618], ["O", 0.3075, 0.2662, 0.678], ["Tm", 0.306, 0.5329, 0.7664], ["O", 0.1187, 0.5651, 0.851], ["O", 0.8993, 0.9394, 0.8891], ["N", 0.8231, 0.0494, 0.829], ["O", 0.7628, 0.828, 0.7856], ["O", 0.0525, 0.8348, 0.7652], ["Tm", 0.2786, 0.3343, 0.8178], ["Tm", 0.1828, 0.0388, 0.6498], ["La", 0.3539, 0.8123, 0.7261], ["O", 0.8216, 0.6851, 0.7259], ["O", 0.361, 0.6788, 0.9598], ["O", 0.0154, 0.9946, 0.6795], ["Tm", 0.516, 0.6066, 0.9356], ["O", 0.8423, 0.6875, 0.9638], ["La", 0.4931, 0.1739, 0.9319], ["O", 0.9876, 0.5129, 0.905], ["O", 0.4389, 0.4431, 0.7824], ["O", 0.0401, 0.2525, 0.9108], ["O", 0.6482, 0.308, 0.6257], ["O", 0.3361, 0.4927, 0.9085], ["La", 0.4978, 0.7443, 0.6478], ["Tm", 0.4283, 0.1601, 0.7051], ["O", 0.6613, 0.797, 0.9634], ["Tm", 0.7375, 0.7236, 0.8791], ["Tm", 0.7192, 0.4824, 0.7047], ["O", 0.8741, 0.6739, 0.8565], ["La", 0.1451, 0.6807, 0.6603], ["O", 0.2956, 0.6434, 0.6243], ["Tm", 0.4257, 0.4002, 0.8793], ["O", 0.3288, 0.1472, 0.9628], ["O", 0.5697, 0.7074, 0.8557], ["O", 0.1362, 0.3966, 0.7978], ["O", 0.996, 0.5017, 0.6254], ["La", 0.8516, 0.2662, 0.9202], ["O", 0.506, 0.3791, 0.7231], ["Tm", 0.1512, 0.4524, 0.8848], ["O", 0.0205, 0.05, 0.624], ["Tm", 0.587, 0.1075, 0.7723], ["O", 0.2085, 0.6499, 0.7571], ["O", 0.9937, 0.0599, 0.7341], ["O", 0.1286, 0.8391, 0.6273], ["Tm", 0.5574, 0.0864, 0.6507], ["O", 0.0088, 0.5792, 0.8021], ["La", 0.7787, 0.6783, 0.6455], ["O", 0.7134, 0.2617, 0.8122], ["O", 0.041, 0.0562, 0.9639], ["O", 0.5123, 0.9216, 0.8398], ["O", 0.869, 0.557, 0.6683], ["O", 0.8899, 0.2724, 0.8668], ["Tm", 0.9786, 0.1304, 0.8657], ["O", 0.239, 0.3705, 0.7309], ["Tm", 0.4854, 0.8285, 0.8801], ["Tm", 0.8246, 0.5489, 0.9326], ["O", 0.6852, 0.3501, 0.958], ["O", 0.1864, 0.1567, 0.7902], ["O", 0.2741, 0.7443, 0.8953], ["O", 0.2566, 0.0645, 0.7337], ["O", 0.4765, 0.649, 0.7361], ["Tm", 0.9783, 0.401, 0.823], ["O", 0.8048, 0.1719, 0.6252], ["O", 0.3549, 0.2267, 0.9063], ["O", 0.5382, 0.0726, 0.727], ["O", 0.3402, 0.1897, 0.6223], ["N", 0.5516, 0.5417, 0.6246], ["Tm", 0.0317, 0.8889, 0.7223], ["O", 0.3595, 0.0234, 0.67], ["O", 0.4322, 0.6837, 0.7978], ["O", 0.0066, 0.7572, 0.9173], ["O", 0.6116, 0.7984, 0.9102], ["La", 0.259, 0.731, 0.8109], ["Tm", 0.6952, 0.1288, 0.8458], ["Tm", 0.0929, 0.203, 0.7015], ["O", 0.596, 0.0445, 0.9024], ["La", 0.8883, 0.8891, 0.9356], ["O", 0.6465, 0.9801, 0.6719], ["Tm", 0.762, 0.1806, 0.7142], ["La", 0.9633, 0.5801, 0.7541], ["Tm", 0.0515, 0.6883, 0.8765], ["Tm", 0.5979, 0.3809, 0.8037], ["La", 0.1845, 0.709, 0.939]]}, "definitions": "The barrier for holes is the channel's valence edge less the insulator's, and that for electrons is the insulator's conduction edge less the channel's. By our own rule, the glass's valence edge passes over one filled level for every 20 anions, which in oxides usually puts it 0.2 to 0.7 eV under the highest, and with nitrogen can put it further. Its conduction edge passes over up to as many empty levels that are spread over fewer than ten atoms.", "run_times": ["r²SCAN and HSE06 on the channel's crystal in our DFT code (4 atoms): 11 s on 16 vCPUs (Intel Xeon).", "melt, quench and vibrations of the glass with PET-MAD, 6 runs (97 atoms): 993 to 2,987 s each on 4 vCPUs (AMD EPYC, Intel Xeon).", "r²SCAN relaxation of the glass in our DFT code, 6 runs (97 atoms): 182 to 923 s each on 16 vCPUs (AMD EPYC, Intel Xeon).", "levels of the glass in our DFT code, once with HSE06 and twice with dielectric-dependent PBE0, 6 runs (97 atoms): 268 to 730 s each on 16 vCPUs (AMD EPYC, Intel Xeon).", "melt and quench of the insulator on the channel with PET-MAD, 10 runs (281 atoms): 1,071 to 1,629 s each on 16 vCPUs (AMD EPYC).", "r²SCAN relaxation of the stack in our DFT code, 10 runs (371 atoms): 504 to 968 s each on 16 vCPUs (AMD EPYC, Intel Xeon)."]}